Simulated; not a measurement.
{"formula": "KYSiS4", "space_group": "P2_1", "property": "band gap under pressure", "method": {"name": "r²SCAN, from cells of slightly less and more volume with the shape and atoms relaxed, at 0 K", "program": "dft", "known_error": "In our tests of r²SCAN on nine mostly stiff crystals without moments, the gap's dE/d ln V was on average 1.0 eV from the measured one and its dE/dP 7 meV per GPa, though a soft crystal's error per GPa can be many times that."}, "notes": ["The remaining notes are on the crystal's structure and ground state.", "The gap in r²SCAN is typically 20 to 30% too narrow, by our tests."], "caution": "Some of these results are doubtful; see the notes after them.", "values": {"gap_slope_with_pressure_meV_per_GPa": -41.9, "gap_slope_with_log_volume_eV": 1.08, "least_direct_gap_slope_with_log_volume_eV": 0.95, "hydrostatic_bulk_modulus_GPa": 25.8}, "structure": {"cell": {"a": 6.408, "b": 6.622, "c": 8.594, "beta": 107.49}, "sites": [["K", "2a", 0.232, 0, 0.4353], ["Y", "2a", 0.2702, 0.0217, 0.9499], ["Si", "2a", 0.2785, 0.4846, 0.1751], ["S", "2a", 0.0791, 0.4311, 0.9324], ["S", "2a", 0.0816, 0.4856, 0.3308], ["S", "2a", 0.4759, 0.7489, 0.2018], ["S", "2a", 0.4814, 0.7526, 0.7783]], "relaxed_in": "r²SCAN", "starting_structure": "a calculated one from the Materials Project"}, "ground_state": {"method": "r²SCAN", "program": "dft", "energy_above_hull_meV_per_atom": 0, "band_gap_eV": 3.22, "magnetic_order": "none"}, "notes_on_the_results": {"notes": ["With 2% less and more volume (steps of 0.02 in ln V), and the shape and atoms relaxed, the pressure changes by +0.55 and −0.48 GPa, which is a bulk modulus of 25.8 GPa. Each 1% of volume changes a by 0.22%, b by 0.25% and c by 0.44%, and the angles too.", "The r²SCAN gap changes by −23 meV when squeezed and by +21 meV when stretched, so dE/d ln V is 1.08 eV and dE/dP is −41.9 meV per GPa.", "The least direct gap changes by −20 meV when squeezed and by +18 meV when stretched, so its dE/d ln V is 0.95 eV and its dE/dP is −36.7 meV per GPa.", "A slope of under 1 eV in the volume is within the method's error, so even its sign is unsure."]}, "run_times": {"this_property": ["r²SCAN relaxation in a fixed cell, 7 runs (14 atoms, 120 k-points): from 21 s (4 steps) to 37 s (5 steps) on 16 vCPUs (AMD EPYC), summing to 3.2 min.", "r²SCAN single point with band energies, 3 runs (14 atoms, 30 k-points, bands at 51 k-points): 10 to 11 s each on 16 vCPUs (AMD EPYC), summing to 32 s.", "Together these used 61 vCPU-minutes."]}}